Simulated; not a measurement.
{"formula": "Ag2Au3Zn2", "space_group": "C2/m", "property": "Mössbauer parameters", "of": {"nucleus": "197Au"}, "method": {"name": "r²SCAN", "program": "dft", "known_error": "Those of linear gold(I) were 11 to 38% too small, and those of square-planar gold(III) up to 1.9 mm/s off, most of all where the measured one is near zero."}, "notes": ["Spin–orbit coupling is left out, which can move the gradients at and beside Au. In our tests it moved some heavy elements' by next to nothing, and Bi's in Bi₂Se₃ by over half.", "Where the asymmetry is near 1, the signs and Vzz's axis say little."], "structure": {"cell": {"a": 8.929, "b": 4.052, "c": 6.482, "beta": 100.13}, "sites": [["Ag", "4i", 0.4189, 0, 0.2669], ["Au", "2a", 0, 0, 0], ["Au", "4i", 0.1415, 0, 0.4307], ["Zn", "4i", 0.2905, 0, 0.8411]], "relaxed_in": "r²SCAN", "starting_structure": "a calculated one from the Alexandria database"}, "values": {"sites": {"Au1": {"isomer_shift_mm_per_s": null, "quadrupole_splitting_mm_per_s": -1.3, "Vzz_1e21_V_per_m2": -11.0, "asymmetry": 0.83, "Vzz_axis": "at 70° to its shortest bond (to Zn)"}, "Au2": {"isomer_shift_mm_per_s": null, "quadrupole_splitting_mm_per_s": -0.56, "Vzz_1e21_V_per_m2": -5.2, "asymmetry": 0.24, "Vzz_axis": "at 51° to its shortest bond (to Zn)"}}}, "ground_state": {"method": "r²SCAN", "program": "dft", "energy_above_hull_meV_per_atom": 43, "magnetic_order": "none"}, "notes_on_the_results": {"notes": ["The parameters are for atoms at rest. Velocities are for the γ ray of 77.3 keV. The splitting has the sign of eQVzz, for the ground level's tabulated quadrupole moment Q of +547 mb (Stone, IAEA, INDC(NDS)-0833, 2021). A site's number counts its element's sites in the structure's order.", "At Au1 the isomer shift comes out as +1.52 mm/s.", "At Au2 the isomer shift comes out as +0.95 mm/s.", "By Löwdin's projections in the DFT code, Au1's d orbitals hold 9.79 electrons, and dxy + dx²−y² − (dxz + dyz)/2 − dz² is 0.00, with z along the axis of Vzz; Au2's d orbitals hold 9.79 electrons, and dxy + dx²−y² − (dxz + dyz)/2 − dz² is +0.01, with z along the axis of Vzz. These counts move charge from anions to cations, so they compare only between sites with like neighbours, and to about 0.03 electron. A positive imbalance makes Vzz more positive, but uneven p orbitals, which aren't counted, often outweigh it.", "The isomer shift is against a source in Pt, from the density at the nucleus by a straight line that is fitted to the measured shifts of 12 sites. It misses those by nearly a fifth of their range, so the shift isn't given as a value."]}, "run_times": {"this_property": ["r²SCAN single point with electric field gradients (7 atoms, 3,520 k-points): 28 s on 16 vCPUs (Intel Xeon).", "r²SCAN single point with electric field gradients on a coarser k-mesh as a check (7 atoms, 1,600 k-points): 49 s on 4 vCPUs (Intel Xeon).", "r²SCAN single point (7 atoms, 784 k-points): 17 s on 16 vCPUs (AMD EPYC).", "Together these used 15 vCPU-minutes."]}}